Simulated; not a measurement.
{"formula": "Nb2FeRuAs2", "space_group": "Pm", "property": "spin–orbit splittings at the band edges", "method": {"name": "r²SCAN with spin–orbit coupling", "program": "dft", "known_error": "In our tests on 11 semiconductors with no atom heavier than tellurium, r²SCAN's split-off energies were typically 5% under the measured ones (in Carrier and Wei, arXiv:cond-mat/0403409), while its gaps are usually too narrow, and its spin splittings have had only one test against measurement (Sakano et al., arXiv:1205.3005)."}, "notes": ["The bands, and so the gap, were made self-consistent with spin–orbit coupling, with no atom moved.", "The remaining notes are on the crystal's structure and ground state.", "r²SCAN puts the magnetic metals Cr, Fe and Co too low in energy beside many of their compounds, so one that has been made can seem unstable, most of all where that element is among its competing phases."], "values": {"r²SCAN_gap_without_the_coupling_eV": 0.55, "r²SCAN_gap_with_the_coupling_eV": 0.55, "valence_top_at": "Γ", "conduction_bottom_at": "Γ", "valence_spin_splitting_meV": 0, "valence_spin_splitting_coefficient_α_eV_Å": "under 0.05", "conduction_spin_splitting_meV": 0, "conduction_spin_splitting_coefficient_α_eV_Å": "under 0.05"}, "structure": {"cell": {"a": 7.12, "b": 4.093, "c": 13.622, "beta": 99.74}, "sites": [["Nb", "1a", 0, 0, 0], ["Nb", "1a", 0.2402, 0, 0.7491], ["Nb", "1a", 0.4874, 0, 0.4865], ["Nb", "1a", 0.7519, 0, 0.2481], ["Nb", "1b", 0.2339, 0.5, 0.2462], ["Nb", "1b", 0.4791, 0.5, 0.9932], ["Nb", "1b", 0.7384, 0.5, 0.7443], ["Nb", "1b", 0.9883, 0.5, 0.4867], ["Fe", "1a", 0.0553, 0, 0.1851], ["Fe", "1a", 0.2996, 0, 0.9333], ["Fe", "1a", 0.8038, 0, 0.4285], ["Fe", "1b", 0.3004, 0.5, 0.4273], ["Ru", "1a", 0.5498, 0, 0.6788], ["Ru", "1b", 0.0513, 0.5, 0.6804], ["Ru", "1b", 0.5538, 0.5, 0.1831], ["Ru", "1b", 0.803, 0.5, 0.9343], ["As", "1a", 0.1171, 0, 0.3686], ["As", "1a", 0.3577, 0, 0.1188], ["As", "1a", 0.6053, 0, 0.8716], ["As", "1a", 0.8616, 0, 0.6097], ["As", "1b", 0.121, 0.5, 0.8725], ["As", "1b", 0.3598, 0.5, 0.6093], ["As", "1b", 0.6165, 0.5, 0.3722], ["As", "1b", 0.8753, 0.5, 0.1241]], "relaxed_in": "r²SCAN", "starting_structure": "a calculated one from the Open Quantum Materials Database"}, "ground_state": {"method": "r²SCAN", "program": "dft", "energy_above_hull_meV_per_atom": 59, "magnetic_order": "none"}, "notes_on_the_results": {"notes": ["Without the coupling, neither edge is a threefold level that lies clear of the other bands, so no split-off energy is given.", "Spins at the valence edge: the band's two branches lie within 1 meV of each other. Near Γ they have no splitting that is linear in k, or one with a coefficient under 0.05 eV Å. The fit gives about 0.024, which is too small to be resolved here.", "Spins at the conduction edge: the band's two branches lie within 1 meV of each other. Near Γ they have no splitting that is linear in k, or one with a coefficient under 0.05 eV Å. The fit gives about 0.006, which is too small to be resolved here.", "The remaining notes are on the crystal's structure and ground state.", "At its size, the gap in r²SCAN is typically 20 to 40% too narrow, by our tests, and can be under half the real one."]}, "run_times": {"this_property": ["r²SCAN+SOC single point with band energies (24 atoms, 40 k-points, with a search for the band edges over many further k-points): 5.2 min on 16 vCPUs (AMD EPYC)."]}}